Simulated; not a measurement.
{"material": "amorphous Ta₄₈Ti₃₁Ni₂₁", "nominal_atomic_percent": {"Ni": 21.0, "Ta": 48.0, "Ti": 31.0}, "how_its_cells_were_made": "The learned potential PET-MAD-S 1.6 cooled 6 melts of about 100 atoms (starting temperature 2200 to 2300 K) at 17 to 55 K/ps, with its pressure corrected to DFT's, to 45% of their starting temperature, and then to 300 K in a few ps. VASP, in r²SCAN at one k-point, without spin, then relaxed each glass's atoms and volume at 0 K. So fast a quench leaves more disorder than a real glass has, and the composition may really crystallise or unmix.", "cells": 6, "density": {"method": "The volume that VASP's r²SCAN gave after the learned potential's quench.", "known_error": "Against 31 measured amorphous metals it was 3% high on average, and its root-mean-square error in a change was 9%.", "g_per_cm3": 11.6}, "resistivity": {"method": "Calculated by the Kubo–Greenwood formula, in r²SCAN without spin, by our plane-wave PAW DFT code, at 500 eV on a shifted 3×3×3 mesh. The formula's delta function is broadened to a half-width of 0.1 eV at 1/e of its height. The cells' conductivities are averaged over the axes and then over the cells. The structure is VASP's relaxed one, with no thermal motion, so the temperature enters only by the Fermi function. Spin–orbit coupling, localisation beyond the cell, and a real sample's impurities, voids and surfaces are left out.", "known_error": "It narrowly missed our bar on 93 measured amorphous metals with under 40% of Mn, Fe and Co. It was about 10% low on average, and the root-mean-square error of the logarithm was 26% (32% among films), against 53% for one constant. By a split made afterwards, the 71 that are based on transition metals give 21% against 28%, with 83% of clearly different pairs in the right order, where our bar is 85%. All ten that measure over 300 µΩ cm came out at 0.4 to 0.7 of that. Only one of the 93 held nitrogen, and none was a boride or phosphide of an early transition metal.", "numerical_tests": "In tests on other cells, a 4×4×4 mesh moved seven resistivities by −2 to +7%. In PBEsol, 200 atoms moved three glasses' by about 1%, and raised a better conductor's by 19%. Our own sum on VASP's matrix elements agreed within 3% in three cells, in r²SCAN and PBEsol.", "cautions": ["Some of these results are doubtful; see the notes after them."], "at_300_k_microohm_cm": 156.0, "its_standard_error_over_the_cells": 3.0, "by_cell_microohm_cm": {"1": 152.0, "2": 158.0, "3": 152.0, "4": 168.0, "5": 154.0, "6": 151.0}, "at_other_broadenings_microohm_cm": {"0.05 eV": 161.0, "0.2 eV": 152.0, "0.4 eV": 147.0}, "notes_on_the_results": {"cautions": ["In cell 4, the program found no broadening at which the conductivity is level at 300 K.", "Among the checked alloys that were calculated at 100 to 200 µΩ cm, one constant did as well as this method (22%), so a small difference from another such alloy may not be real."]}}, "thermal_conductivity": {"method": "The electrons' part is from the same Kubo–Greenwood sums, in r²SCAN without spin, by our plane-wave PAW DFT code. The vibrations' part is by the harmonic theory of Allen and Feldman, in r²SCAN without spin, by our plane-wave PAW DFT code. That relaxed the atoms of cells 1 and 2 again, and found the force constants by perturbation theory, at 500 eV and Γ with the levels smeared by 0.2 eV. They were interpolated to 4×4×4 wavevectors, and the theory's delta function was given a standard deviation of 0.48 to 0.5 meV. The structure is frozen at every temperature. Anharmonicity and the long free paths of sound waves are left out.", "known_error": "It failed our check on 17 totals from laboratories, with a root-mean-square error of the logarithm of 44%, against 42% for a guess from one resistivity for all. Without one paper's three Fe–Sn films, whose values are indirect, those are 27 and 39%. By a split made afterwards, the seven non-magnetic ones, all bulk glasses of Zr or Pd, give 9 and 15%, but are too few to judge by. The electrons' part has the resistivity's error. In five non-magnetic glasses the vibrations' part was 0.4 to 0.8 of what the measured total leaves after the Wiedemann–Franz law. Only room temperature was compared.", "cautions": ["Some of these results are doubtful; see the notes after them."], "total_at_300_k_w_per_m_k": 5.21, "electrons_part_at_300_k_w_per_m_k": 4.73, "their_lorenz_number_v2_per_k2": 2.45e-08, "vibrations_part_at_300_k_w_per_m_k": 0.48, "total_by_temperature_w_per_m_k": {"100 K": 1.97, "150 K": 2.8, "200 K": 3.61, "250 K": 4.41, "300 K": 5.21, "400 K": 6.84, "500 K": 8.48, "600 K": 10.1}, "notes_on_the_results": {"cautions": ["In cell 2, some interpolated modes away from Γ are imaginary, and are left out."]}}, "thermopower": {"method": "The same Kubo–Greenwood sums, in r²SCAN without spin, by our plane-wave PAW DFT code.", "known_error": "It isn't converged in the mesh or the broadening, and halving or doubling that flipped its sign in about a third of 270 alloys. In three papers' nine glasses, eight of them based on Ca or Ga, its sign was right, and its root-mean-square error was 4 µV/K, against 6 for guessing zero. It didn't follow their changes with composition.", "at_300_k_microvolt_per_k": 3.8, "its_standard_error_over_the_cells": 0.7, "at_other_broadenings_microvolt_per_k": {"0.05 eV": 4.0, "0.2 eV": 2.5}}, "density_of_states": {"method": "Our sums over the same levels, in r²SCAN without spin, by our plane-wave PAW DFT code, each broadened by exp(−x²/s²) with s = 0.15 eV, and counting both spins.", "known_error": "It wasn't checked against measurements. A measured Sommerfeld coefficient is larger than the bare one, by the electrons' coupling to vibrations and spins.", "at_the_fermi_level_per_ev_and_atom": 0.96, "bare_sommerfeld_coefficient_mj_per_k2_and_mole_of_atoms": 2.3, "by_depth_below_the_fermi_level_per_ev_and_atom": {"0.5 eV": 1.15, "1 eV": 1.26, "1.5 eV": 1.23, "2 eV": 1.32, "2.5 eV": 1.44, "3 eV": 1.32, "3.5 eV": 1.11, "4 eV": 0.89, "4.5 eV": 0.43, "5 eV": 0.23, "5.5 eV": 0.16, "6 eV": 0.15, "6.5 eV": 0.1, "7 eV": 0.09, "7.5 eV": 0.05, "8 eV": 0.03}}, "thermodynamics": {"method": "Our harmonic sums over the modes of cells 1 and 2, in r²SCAN without spin, by our plane-wave PAW DFT code, at constant volume and with no part for electrons or spins.", "known_error": "They weren't checked against measurements. They leave out anharmonicity, expansion, the glass transition and the configurational entropy.", "heat_capacity_j_per_g_k": {"100 K": 0.146, "150 K": 0.179, "200 K": 0.195, "250 K": 0.203, "300 K": 0.207, "400 K": 0.212, "500 K": 0.214, "600 K": 0.216}, "vibrational_entropy_at_300_k_j_per_k_and_mole_of_atoms": 36.3, "zero_point_energy_mev_per_atom": 28.6}, "notes_on_the_results": {"remarks": ["2 of the 6 melts showed Bragg peaks at first, and ended amorphous only when cooled again, faster."]}, "run_times": ["r²SCAN ground state and Kubo–Greenwood sums in our DFT code, 6 runs (100 atoms): 352 to 383 s each on 16 vCPUs (AMD EPYC).", "r²SCAN relaxation, perturbation theory and Allen–Feldman sums in our DFT code, 2 runs (100 atoms): 832 to 846 s each on 16 vCPUs (AMD EPYC)."]}